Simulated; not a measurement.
{"formula": "WC", "space_group": "P-6m2", "property": "sound speeds, the Debye temperature, and rough estimates of the thermal conductivity", "method": {"name": "Christoffel's equation for sound, starting from the crystal as relaxed in r²SCAN+D4", "program": "dft", "run_in": "r²SCAN+D4", "by_quantity": ["Debye temperature, longitudinal speed of sound, transverse speed of sound: r²SCAN+D4, from the elastic constants"], "in_general": "The elastic constants, from strained cells in the ground state's own method, give the speeds and the Debye temperature. Cahill's model gives the conductivity of a glass, and Slack's formula a rough one for the crystal, with no scattering calculated and the anharmonicity guessed from Poisson's ratio. In our test on 51 measured crystals, with r²SCAN's elastic constants, Slack's was typically off by a factor of 2.6, either way. The ground state's own program gives the stresses. Our own scripts fit the elastic constants to them, and apply the published formulas."}, "structure": {"cell": {"a": 2.907, "c": 2.831}, "sites": [["W", "1a", 0, 0, 0], ["C", "1d", "1/3", "2/3", 0.5]], "relaxed_in": "r²SCAN+D4", "starting_structure": "a measured one from the Crystallography Open Database"}, "values": {"longitudinal_sound_speed_of_a_polycrystal_in_km/s": 7.19, "shear_sound_speed_of_a_polycrystal_in_km/s": 4.38, "Debye_mean_of_the_sound_speeds_in_km/s": 4.82, "highest_sound_speed_in_any_direction_in_km/s": 8.03, "lowest_sound_speed_in_any_direction_in_km/s": 3.99, "acoustic_impedance_of_a_polycrystal_in_MRayl": 112.8, "Debye_temperature_from_the_elastic_constants_in_K": 658, "least_lattice_thermal_conductivity_at_300_K_by_Cahill's_model_in_W/(m_K)": 1.44, "lattice_thermal_conductivity_at_300_K_by_Slack's_formula_in_W/(m_K)": null}, "notes_on_the_results": {"notes": ["Sound, from the elastic constants by the DFT code's r²SCAN+D4: in a polycrystal 7.19 km/s lengthwise and 4.38 in shear, from a bulk modulus of 410 GPa, a shear modulus of 301 GPa and a density of 15.70 g/cm³. Its acoustic impedance is 112.8 MRayl.", "The three waves' speeds in km/s are 6.90, 4.52 and 3.99 along a; 8.03, 4.52 and 4.52 along c. Over all directions they range from 3.99 to 8.03.", "Debye temperature: 658 K, from a mean speed of 4.82 km/s, which is over the single crystal's directions and weights the slowest waves most.", "Cahill's model gives 1.44 W/(m K) at 300 K for the conductivity that its lattice would have as a glass, which is roughly the least that it could have.", "In r²SCAN+D4 it is a metal, whose electrons carry and scatter heat, so Slack's estimate is left out.", "A scan of these strained cells with the program dftd4 found no sharp step in D4."]}, "run_times": {"this_calculation": ["r²SCAN+D4 relaxation in a fixed cell for the elastic constants, 5 runs (2 atoms, 22,736 k-points): from 4 s (1 step) to 54 s (3 steps) on 16 vCPUs, summing to 2.0 min.", "dftd4, D4 dispersion coefficients under strain (2 atoms): 1 s on 4 vCPUs (AMD EPYC).", "Together these used 32 vCPU-minutes."]}}